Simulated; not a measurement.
{"formula": "Ge3TeSe2", "space_group": "P3m1", "property": "point defect", "of": {"defect": "Tb on Ge's site", "site": ["Ge", "1a", 0, 0, 0]}, "method": {"name": "HSE06 supercell at one k-point, with the atoms held where r²SCAN+rVV10 left them after a search in PBEsol, and corrected for its size, with the 4f electrons of Tb held in the core, as many as Tb³⁺ has", "program": "VASP 6.6.1, with our DFT code for the band gap and the permittivities, our DFT code for the step to the valence-band top, and pydefect 0.10.1 for the correction", "known_error": "This sort of defect wasn't checked systematically, but donors' levels deeper than 0.1 eV were 0.3 eV from measured ones on average, and anion vacancies' 0.5 eV; any level at which the 4f shell of Tb gains or loses an electron is missing, and so is any charge that needs one. Any check of this hybrid's levels against measurement, here or in the notes, used r²SCAN's step from the supercell's highest filled level to the valence-band top. None was repeated with the hybrid's own step, which is used here. That step is calculated in our DFT code, and is taken to be the same in VASP."}, "notes": ["Charges from +1 to −1 were calculated, in a supercell of 54 atoms whose images lie 12.0 Å apart. There, at one mean-value k-point, away from Γ, VASP relaxed 13 defect structures with PBEsol, and then, with r²SCAN+rVV10, the best at each charge that the defect held. A relaxation stops, often at its first step in the second functional, once it is predicted to gain under 4 meV more in the first or 8 meV in the second, and that gain is counted. One that runs out of steps may have up to 50 meV left. The size correction (after Kumagai and Oba) uses a static permittivity of 35 to 99 by axis. Of three sites it is on the one that is lowest at a charge of +1, by 0.24 and 0.51 eV in PBEsol. Its other charges were started only there, and on another site its levels may differ.", "This Tb has its usual valence at a charge of +1, so at −1 the last electrons may be trapped on the host's atoms beside it. Only the nearest neighbours are listed, so longer bonds may be left out.", "The remaining notes are on the crystal's structure and ground state.", "Without spin–orbit coupling, a narrow gap in r²SCAN+rVV10 of a compound of Sb, Te, Hg or Tl can be too wide as well as too narrow.", "With spin–orbit coupling a gap in r²SCAN+rVV10 is usually too narrow, so it needn't be nearer the real one than the gap without."], "caution": "Some of these results are doubtful; see the notes after them.", "structure": {"cell": {"a": 4.007, "c": 10.456}, "sites": [["Ge", "1a", 0, 0, 0], ["Ge", "1b", "1/3", "2/3", 0.323], ["Ge", "1c", "2/3", "1/3", 0.6801], ["Te", "1a", 0, 0, 0.4702], ["Se", "1b", "1/3", "2/3", 0.8038], ["Se", "1c", "2/3", "1/3", 0.1246]], "relaxed_in": "r²SCAN+rVV10", "starting_structure": "a calculated one from the Open Quantum Materials Database"}, "values": {"host_band_gap_eV": 0.69, "stable_charges": [1, -1], "further_charges_may_be_stable": true, "transition_levels": [{"charges": "+1/-1", "above_valence_band_eV": 0.62, "below_conduction_band_eV": 0.07}]}, "ground_state": {"method": "r²SCAN+rVV10", "program": "our DFT code", "energy_above_hull_meV_per_atom": 55, "magnetic_order": "none"}, "notes_on_the_results": {"notes": ["VASP then ran HSE06 on two of the defect's structures and on the perfect cell, with the atoms held. Those are the states that were stable in r²SCAN or might become so, and the hybrid hasn't tested any other charge. The valence-band top is the perfect cell's highest level, moved by HSE06's own step from its k-point to the true top, and the gap of 0.7 eV is HSE06's by our DFT code. These values leave out spin–orbit coupling, which narrows the ground state's gap by 0.12 eV. The step from the perfect cell's highest filled level to the valence-band top is 0.16 eV, by two HSE06 runs in our DFT code on r²SCAN+rVV10's structures: the perfect supercell at its one k-point, and the crystal's own cell on a k-mesh. Having only one k-point shifts that level, usually downwards through the exact exchange, and counting the step from it cancels that error.", "As the Fermi level rises through the gap, the defect's charge goes from +1 to −1. (+1/−1) lies 0.62 eV above the valence-band top and 0.07 eV below the conduction-band bottom. It takes more than one electron at once, but there the charge 0 lies 0.07 eV higher by a hydrogen-like estimate, so near that a negative U isn't shown.", "Counting from the valence-band top, the study from r²SCAN+rVV10's energies, in the same gap, has (+1/−1) at 0.58 eV.", "At a charge of +1, it has 6 Se at 2.84 to 2.90 Å, where Ge had 6 Se at 2.66 to 3.09 Å, and lies 0.4 Å off the site. At a charge of −1, it has 6 Se at 2.84 to 2.89 Å, where Ge had 6 Se at 2.66 to 3.09 Å, and lies 0.4 Å off the site, and 3 Ge atoms have moved 0.6 to 0.7 Å away from the defect's site.", "The 4f electrons of Tb are held in the core, so any band edge, level or trapping that they would bring is left out. At a charge of −1 the extra electrons spread widely from each of the search's usual starting structures that settled in PBEsol, whose conduction band lies too low. So four distorted starting structures were relaxed again at a k-point where that band lies 0.29 eV higher. The lowest structure that kept those electrons localised was relaxed in r²SCAN+rVV10 at the usual k-point, and kept them there too.", "The level (+1/−1) lies so near the conduction-band bottom that the charge −1 may not be stable."]}, "run_times": {"this_property": ["Our DFT code, r²SCAN single point, 2 runs (6 atoms): 5 s (72 k-points) and 8 s (243 k-points) on 4 vCPUs.", "Our DFT code, r²SCAN single point with band energies (6 atoms, 192 k-points, bands at 124 k-points): 11 s on 16 vCPUs (Intel Xeon).", "Our DFT code, r²SCAN single point with band energies, 2 runs (6 atoms, 192 k-points): 6 s (bands at 15 k-points) and 14 s (bands at 39 k-points) on 4 vCPUs.", "Our DFT code, HSE06 single point with band energies, 2 runs (6 atoms, 144 k-points): 58 s (bands at 1 k-point) and 1.9 min (bands at 5 k-points) on 16 vCPUs.", "Our DFT code, r²SCAN single point with band energies (6 atoms, 144 k-points, bands at 4 k-points): 9 s on 4 vCPUs (Intel Xeon Platinum 8488C).", "Our DFT code, r²SCAN DFPT Γ-point phonons, permittivity and Born charges with their ground state (6 atoms, 243 k-points, 1,125-point k-mesh for the density and further k-points of its own for the field's response): 12 min on 4 vCPUs (Intel Xeon Platinum 8488C).", "pydefect, finite-size charge corrections, 15 runs: 2 to 3 s each on 4 vCPUs, summing to 37 s.", "Our DFT code, HSE06 single point of the perfect supercell for the step to the valence-band top (54 atoms, 1 k-point): 59 s on 16 vCPUs (Intel Xeon).", "Our DFT code, HSE06 single point with band edges for the step to the valence-band top (6 atoms, 147 k-points): 78 s on 16 vCPUs (Intel Xeon).", "Its runs, timed or not, include those on the perfect crystal, and the semilocal search for the defect's structures."]}}